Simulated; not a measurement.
{"formula": "YPd3AuB", "space_group": "P6/mmm", "property": "orbital make-up of the electronic states", "method": {"name": "r²SCAN, with Löwdin's projections of the states", "program": "our DFT code", "known_error": "In our tests on 61 crystals, our DFT code and VASP agreed within 0.05 eV on a centre and 1 point on a share nine times in ten, but another choice of orbitals often changes a share by 10 to 60% of itself, and typically moves a centre by 0.1 eV, or by 0.3 for an early metal's d and 0.7 for a metal's p."}, "notes": ["Our DFT code projects the states on free atoms' orbitals, made orthogonal by Löwdin's method, and our own script averages over energy, so counts and shares are approximate.", "A shell's centre is the mean energy of the middle 80% of its filled states, over all its element's atoms, and its marks are the means around their 10% and 90% points. Its count includes its share of the bonds, so a formally empty shell has one too.", "Energies are from the Fermi level, and states are counted down to −12 eV, or −17 for Y 4d and B 2p. A shell may have gaps between its marks, so its centre is a mean and needn't be a level. Weight in a distant band can pull a mark far out, and the centre too.", "Densities of states are of both spins, and are converged to about 5%, except beside narrow peaks and in dips. Those at the Fermi level are averaged over about 0.1 eV, so beside a steep edge they take in its tail.", "The rest of the states lies in shells that aren't named, such as most elements' outer s, or in no orbital, as between the atoms. Most metals' empty p shells aren't projected on, so their neighbours' counts and shares take in part of that weight.", "The d shell of Y is wide enough to take in part of the neighbours' states, so its weight in the filled states and at the Fermi level can be too high.", "These states are calculated without spin–orbit coupling, which would split Au 5d."], "structure": {"cell": {"a": 5.452, "c": 7.6}, "sites": [["Y", "1a", 0, 0, 0], ["Y", "1b", 0, 0, 0.5], ["Pd", "6i", 0.5, 0, 0.3073], ["Au", "2c", "1/3", "2/3", 0], ["B", "2d", "1/3", "2/3", 0.5]], "relaxed_in": "r²SCAN", "starting_structure": "a calculated one, made by putting other elements into a structure from the Materials Project or the Crystallography Open Database and relaxing it with the learned potential PET-OMat"}, "values": {"filled_shells": {"Y 4d": {"electrons_per_atom": 1.8, "centre_eV": -3.1, "lower_mark_eV": -6.3, "upper_mark_eV": -0.4}, "Pd 4d": {"electrons_per_atom": 9.2, "centre_eV": -3.84, "lower_mark_eV": -6.1, "upper_mark_eV": -2.0}, "Au 5d": {"electrons_per_atom": 9.7, "centre_eV": -4.64, "lower_mark_eV": -5.9, "upper_mark_eV": -2.7}, "B 2p": {"electrons_per_atom": 2.4, "centre_eV": -4.83, "lower_mark_eV": -6.9, "upper_mark_eV": -0.9}}, "states_at_the_fermi_level_per_eV_per_atom": 0.37, "mean_states_per_eV_per_atom_in_ranges_from_the_fermi_level": {"−1.5 to 0 eV": 0.33, "−0.3 to 0 eV": 0.38, "0 to 0.3 eV": 0.36, "0 to 1.5 eV": 0.53}, "shares_at_the_fermi_level_percent": {"Y 4d": 28, "Pd 4d": 24, "B 2p": 17, "Au 5d": 3, "the rest": 28}, "states_at_the_fermi_level_per_eV_per_atom_of_its_element": {"Y 4d": 0.62, "Pd 4d": 0.18, "Au 5d": 0.073, "B 2p": 0.37}}, "ground_state": {"method": "r²SCAN", "program": "our DFT code", "energy_above_hull_meV_per_atom": 16, "magnetic_order": "none"}, "notes_on_the_results": {"notes": ["Within 1.5 eV of the Fermi level the density of states, per eV and atom and averaged over about 0.1 eV, is highest (0.81) at +0.70 eV. Within 1.5 eV of the Fermi level it is lowest (0.22) at −0.60 eV."]}, "run_times": {"this_property": ["Our DFT code, r²SCAN single point with density of states (12 atoms, 320 k-points, 1,764-point k-mesh for the density of states): 16 s on 16 vCPUs (AMD EPYC)."]}}